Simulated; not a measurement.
{"step": "MoOF4* → MoOF3* + F*", "covered_by": "F*, 12 in the cell, or 10.7 a nm²", "face": "Mo(110)", "about": "Part of a network of reactions for the thermal atomic layer deposition of Mo on itself. The slab was cut from the crystal at rev-vdW-DF2's lattice (a = 3.149 Å), and is 6.7 Å thick, with its lowest 50% of atoms held. In rev-vdW-DF2's tests of this slab with Cl, CO and an adatom, a finer k-mesh than the energies' moved an energy of adsorption by up to 0.03 eV (1.5%), a wider cell (where the site was the same) by 0.02 eV (0.8%), and more held layers by 0.02 eV (0.9%), where the percentages are of those energies' mean size. ", "method": "Plane-wave PAW DFT in our DFT code. rev-vdW-DF2 made the structures and vibrations, from starts that learned potentials proposed, and r²SCAN+rVV10, optB88-vdW and RPBE are single points on those structures. optB88-vdW is close kin to rev-vdW-DF2, so their agreement shows little. RPBE has no dispersion, so it binds large fragments too weakly, to the slab and to each other. A star marks what is adsorbed. Energies are electronic, with no zero-point energy unless they say so. PET-MAD ran with D3 dispersion. The slab is Mo64, with its lowest 32 atoms held, in a cell of 1.12 nm² by 22.5 Å, with a dipole correction. Its k-mesh is 2×2 shifted for structures and 3×3 for energies, which are extrapolated from a Gaussian smearing of 0.2 eV. Each energy had a search for lower electronic states. rev-vdW-DF2's also tested for a magnet, and the other methods have spin only where it found one. In a bond or a structure the slab's atoms are marked (s) and the layer's (l), and z is from the slab's highest atom under the layer alone. Atoms count as bonded within 1.22 times the sum of their covalent radii plus 0.1 Å, and hollows of different stacking aren't told apart. Wavenumbers are with the slab held still, so by the reduced mass the stretch of a bond to one of its atoms is too low, by up to about half where that atom is much the lighter. The layer is held still too, so the stretch of a heavy atom's bond to one of its light atoms can be several times too low. The layer's copies are spectators, and whatever the equation names is added to them. Every structure has that same count, which stay whole on the slab but are arranged anew, and its energy is taken against the layer alone, as its own search arranged it, which needn't be the lowest way. What is added can squeeze the spectators into the rest of a small cell, which can cost more than on a wide face at this coverage. Only a metal atom that is added, bare or in a complex, may bond to spectators, and not if one of its ligands is their like. Any other bond to one counts as another species, and so as another step. Whether such a layer would form, or last at a process's temperature, isn't tested here. Each reactant and product is at its lowest found, in a cell of its own with the whole layer. But MoOF4* was sought by landing the free molecule, so a lower form may lie behind a barrier. A path may pass through such a form, and the values still count from the given one.", "the_layer_alone_in_rev-vdW-DF2": {"copies_by_their_bonds": {"F to 3 Mo": 8, "F to 2 Mo": 4}}, "search": "The learned potential PET-MAD began 18 scans and 40 guesses with the bonds half made, tried tops in 64 further arrangements of the spectators, and refined the lowest. DFT tried 3 of its lowest paths, and a lower one may exist. Moves between sites, of the spectators too, are taken to be faster than the step.", "known_errors": ["Against 15 barriers of small molecules on Ru, Rh, Ir and NiAl, derived from measurements (three are those of functionals that match molecular beams, one of them RPBE), the mean absolute error was 0.41 eV (46% of the mean size) in rev-vdW-DF2, 0.50 (55%) in r²SCAN+rVV10, 0.35 (39%) in optB88-vdW and 0.16 (18%) in RPBE. On average rev-vdW-DF2 put the 7 from the gas 0.56 eV (77%) too low, the 5 splittings on the surface 0.29 eV (31%) too low and the 3 recombinations 0.28 eV (22%) too high. In rev-vdW-DF2, 29 differences between them of over 0.2 eV (0.87 on average) were 58% off, and 86% had the right sign. So rev-vdW-DF2 missed our pass mark (0.2 eV and 25%, with differences under 50% off and 85% right in sign). RPBE met it. Trends between faces are barely tested. No measured case had a halogen, a precursor or a large ligand, or was on Mo or a silicide.", "In all 26 whole reactions that were checked against tabulated enthalpies (of metal halides, carbonyls and RuO₄), all four methods put the way from the gaseous precursor to the film too far uphill, by a mean 1.6 to 1.9 eV a molecule (47% to 57% of the mean size). Their spread doesn't show this error, and how it's shared among the steps is unknown.", "That check is of clean faces. Among spectators only two values were checked, water's binding among O on Ru and CO's barrier to burning among O on Rh (with 0.44 of a layer, against the measured 0.5), and the mean absolute error was 0.18 eV (20% of the mean size) in rev-vdW-DF2, 0.33 (37%) in r²SCAN+rVV10, 0.18 (21%) in optB88-vdW and 0.27 (30%) in RPBE. These are too few for a pass.", "A lower arrangement may exist. A fragment that is no step's reactant has seldom had such a start.", "Of 161 random states and tops on covered faces, a search twice as long from another seed found one lower by over 0.1 eV for 29 (18%), by 1.12 eV at most, and only a higher one for 25. It found one for 1 of the 2 that had none.", "In 14 random cases with no spin in the narrower cells, VASP's r²SCAN+rVV10 gave the saddles' heights over their two ends within 0.008 eV of this program's on average (1.0% of their mean size), and 0.04 eV at worst."], "outcome": "The top is a saddle that was converged on DFT's forces, with a negative curvature along its mode. DFT relaxations from its two sides gave the structures before and after it. Those could stop at 0.05 eV/Å, so either may be a shelf and no true minimum.", "top_above_the_reactants_eV": {"covered": {"rev-vdW-DF2": 0.17, "r²SCAN+rVV10": 0.11, "optB88-vdW": 0.17, "RPBE": 0.16, "range": "0.06 eV, 39% of their mean size (0.06 eV without RPBE)"}, "clean": {"rev-vdW-DF2": 0.18, "r²SCAN+rVV10": 0.09, "optB88-vdW": 0.17, "RPBE": 0.37}}, "top_above_the_free_molecule_eV": {"covered": {"rev-vdW-DF2": -2.21, "r²SCAN+rVV10": -2.87, "optB88-vdW": -2.24, "RPBE": -0.38, "range": "2.49 eV, 129% of their mean size (0.66 eV without RPBE)", "signs": "agree"}, "clean": {"rev-vdW-DF2": -3.43, "r²SCAN+rVV10": -4.1, "optB88-vdW": -3.53, "RPBE": -1.64}}, "rise_of_the_top_from_the_clean_face_eV": {"rev-vdW-DF2": 1.23, "r²SCAN+rVV10": 1.23, "optB88-vdW": 1.3, "RPBE": 1.26, "range": "0.07 eV, 6% of their mean size (0.07 eV without RPBE)", "signs": "agree"}, "entrance": "PET-MAD pressed the molecule through the layer onto the slab and lifted it off in several ways, and DFT relaxed only the highest point of the lowest one or two, with the height of its centre held and springs that keep its bonds from stretching far, which can raise it. A point whose layer then moved by over 0.8 Å is passed over, so the easiest way in may be lower. It lay 3.3 Å from the slab, and at -0.08 eV against the free molecule in rev-vdW-DF2. So no clear barrier over the gas was seen, but the potential may hide one further in. The layer moved by up to 0.3 Å in that relaxation, so a point further in may lie higher.", "rates": {"about": "By transition-state theory, at kT/h over the highest in free energy of the top and the two sides, with no tunnelling, diffusion or count of equivalent paths. Where two fragments meet, a constant is per site, and is to be multiplied by both coverages. The adsorbate's atoms vibrate harmonically on a rigid slab, with imaginary modes and those under 50 cm⁻¹ raised to that, which understates the entropy of what is loosely bound. They leave out the layer's own vibrations and the entropy of its arrangements. The products apart have no energy here, so no rise to them is counted.", "°C": [200, 300, 400], "forward": {"rev-vdW-DF2_zero_point_change_to_the_top_eV": -0.01, "rev-vdW-DF2_prefactor_over_the_top_at_300_°C_per_s": "6.3e+12", "log10_rate_constant_per_s": {"rev-vdW-DF2": [11.1, 11.4, 11.6], "r²SCAN+rVV10": [11.7, 11.9, 12.1], "optB88-vdW": [11.1, 11.4, 11.6], "RPBE": [11.2, 11.5, 11.7], "range": [0.6, 0.5, 0.5], "range_without_RPBE": [0.6, 0.5, 0.5]}}, "from_the_gas": {"about": "Of an ideal gas that is trapped at every collision, and then either leaves or takes this step, on 15 sites a nm². It assumes a free way to where the path begins, which may be a ready hole in the layer, so the real chance may be orders of magnitude lower.", "collisions_per_site_and_s_at_10_Pa": [5900.0, 5400.0, 4900.0], "log10_chance_per_collision_if_the_way_in_is_free": {"rev-vdW-DF2": [0.0, 0.0, 0.0], "r²SCAN+rVV10": [0.0, 0.0, 0.0], "optB88-vdW": [0.0, 0.0, 0.0], "RPBE": [-1.9, -2.4, -2.8], "range": [1.9, 2.4, 2.8], "range_without_RPBE": [0.0, 0.0, 0.0]}}}, "in_rev-vdW-DF2": {"apart": {"MoOF4*": "Mo to 4 Mo; F to 1 Mo (×2); O to 3 Mo", "F*": "F to 3 Mo"}, "along_the_path": {"before": {"eV_against_the_top_on_the_structures_mesh": -0.1, "parting_Mo1–F4_Å": 2.31, "bonded": "Mo to 3 Mo; F to 2 Mo; O to 3 Mo"}, "top": {"eV_against_the_top_on_the_structures_mesh": 0.0, "parting_Mo1–F4_Å": 2.79, "bonded": "Mo to 3 Mo; F to 2 Mo; F to 1 Mo; O to 3 Mo"}, "after": {"eV_against_the_top_on_the_structures_mesh": -0.1, "parting_Mo1–F4_Å": 3.0, "bonded": "Mo to 3 Mo; F to 3 Mo; F to 1 Mo; O to 3 Mo"}}, "at_the_top": {"bonds_to_the_slab_Å": {"Mo1–Mo(s)": [2.62, 2.85, 2.95], "F4–Mo(s)": [2.03, 2.13], "F5–Mo(s)": [2.36], "O6–Mo(s)": [2.02, 2.14, 2.15]}, "own_bonds_Å": {"Mo1–F2": 1.86, "Mo1–F3": 1.85, "Mo1–F5": 1.95, "Mo1–O6": 2.05}, "bader_charge_e": -1.71, "bader_charges_e": {"Mo1": 1.81, "F2": -0.56, "F3": -0.55, "F4": -0.66, "F5": -0.64, "O6": -1.1}, "work_function_eV": {"the_layer_alone": 5.59, "with_it": 6.27}, "wavenumbers_cm-1": "8i 78 98 126 136 154 172 185 215 276 350 378 417 470 524 604 642 675", "to_the_nearest_spectators_Å": ["F2–F(l) 2.43", "F4–F(l) 2.57", "F4–F(l) 2.64"], "structure_Å": "Mo1 0.00 0.00 2.27; F2 0.41 1.60 3.10; F3 1.05 -0.86 3.53; F4 1.54 -2.21 1.54; F5 -1.47 -1.28 2.26; O6 -1.43 1.00 1.20; Mo(s) -1.71 -0.74 -0.02; Mo(s) 0.20 1.71 -0.01; Mo(s) 1.07 -0.81 0.01; Mo(s) 1.99 -3.42 -0.02; Mo(s) -2.72 1.85 -0.11; F(l) 0.33 3.39 1.45; F(l) 0.09 -4.32 1.30; F(l) 2.67 -4.60 1.59"}}, "doubts": ["Some of these results are doubtful; see the notes after them."], "notes_on_the_results": {"doubts": ["In rev-vdW-DF2 1 of 6 starts of MoOF4* didn't stay as they were. The lowest of those became MoF4* + O*, 0.41 eV above the given state, which may be short-lived.", "On PET-MAD 55 of 112 starts of MoOF4* on the clean face broke up, so it may split as it lands. Its state is only the lowest that stayed whole."]}, "run_times": ["a search for a fragment's layers with the learned potential PET-MAD (90 atoms): 5,253 s on 16 vCPUs (AMD EPYC).", "anneals by molecular dynamics, and relaxations with a learned potential, and not DFT (76 atoms): 202 s on one shared H100.", "relaxations with a learned potential, and not DFT (76 atoms): 2 s on one shared H100.", "rev-vdW-DF2 relaxation of a slab in our DFT code, 5 runs (76 atoms): 44 to 73 s each on 16 vCPUs (AMD EPYC).", "rev-vdW-DF2 single point on a slab in our DFT code, with a search for lower electronic states, 3 runs (76 to 82 atoms): 23 to 478 s each on 16 vCPUs (AMD EPYC).", "a search for a fragment's poses with the learned potential PET-MAD (70 atoms): 1,180 s on 16 vCPUs (AMD EPYC).", "a search for a step's saddles with the learned potential PET-MAD, 2 runs (70 to 82 atoms): 605 to 1,358 s each on 16 vCPUs (AMD EPYC).", "a search for a fragment's poses among spectators with the learned potential PET-MAD (82 atoms): 408 s on 16 vCPUs (AMD EPYC).", "rev-vdW-DF2 search for a saddle and its ends in our DFT code, with the learned potential PET-MAD choosing the steps (82 atoms): 813 s on 16 vCPUs (AMD EPYC).", "r²SCAN+rVV10 single point on a slab in our DFT code, with a search for lower electronic states, 2 runs (76 to 82 atoms): 183 to 857 s each on 16 vCPUs (Intel Xeon).", "optB88-vdW single point on a slab in our DFT code, with a search for lower electronic states, 2 runs (76 to 82 atoms): 45 to 143 s each on 16 vCPUs (AMD EPYC, Intel Xeon).", "RPBE single point on a slab in our DFT code, with a search for lower electronic states, 2 runs (76 to 82 atoms): 31 to 144 s each on 16 vCPUs (AMD EPYC, Intel Xeon).", "rev-vdW-DF2 force constants of an adsorbate by finite differences in our DFT code (82 atoms): 1,619 s on 16 vCPUs (Intel Xeon)."]}